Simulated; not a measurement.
{"fragment": "CH3CO", "formula": "C2H3O", "face": "Ir(100)", "about": "Part of a network of reactions for the thermal atomic layer deposition of Ir on itself. The slab was cut from the crystal at rev-vdW-DF2's lattice (a = 3.859 Å), and is 7.7 Å thick, with its lowest 60% of atoms held. In rev-vdW-DF2 its surface energy is 22% above that of the lowest face that was tried, (111). In rev-vdW-DF2's tests of this slab with Cl, CO and an adatom, a finer k-mesh than the energies' moved an energy of adsorption by up to 0.009 eV (0.5%), a wider cell (where the site was the same) by 0.02 eV (0.9%), and more held layers by 0.06 eV (3.3%), where the percentages are of those energies' mean size. This face is as it was cut. A real clean Ir(100) takes on a denser, nearly hexagonal top layer, which many adsorbates undo, and which wasn't calculated.", "method": "Plane-wave PAW DFT. rev-vdW-DF2 made the structures and vibrations, from starts that learned potentials proposed, and r²SCAN+rVV10, optB88-vdW and RPBE are single points on those structures. optB88-vdW is close kin to rev-vdW-DF2, so their agreement shows little, and RPBE has no dispersion, so it binds large fragments too weakly. A star marks what is adsorbed. Each fragment is alone in its cell on a clean face, where a film that grows is crowded and rough. Energies are electronic, with no zero-point energy unless they say so. The slab is Ir80, with its lowest 48 atoms held, in a cell of 1.19 nm² by 25 Å, with a dipole correction. Its k-mesh is 2×2 shifted for structures and 3×3 shifted for energies, which are extrapolated from a Gaussian smearing of 0.2 eV. Each energy had a search for lower electronic states. rev-vdW-DF2's also tested for a magnet, and the other methods have spin only where it found one. Free molecules and solids were relaxed in rev-vdW-DF2 too, in cells and meshes of their own, and each method has one cutoff for them and the slab. Atoms count as bonded within 1.22 times the sum of their covalent radii plus 0.1 Å, and hollows of different stacking aren't told apart. Wavenumbers are with the slab held still, so by the reduced mass the stretch of a bond to one of its atoms is too low, by up to about half where that atom is much the lighter.", "search": "The learned potential PET-MAD relaxed 112 starts, which were made by docking it at random sites. It then tried 64 changes to the lowest. Another learned potential relaxed 144 more starts. DFT relaxed 2 of the proposed structures.", "known_errors": ["Against 9 binding energies of H, O and small molecules on Ru, Rh and Ir, derived from measurements, the mean absolute error was 0.33 eV (29% of the mean size) in rev-vdW-DF2, 0.49 (43%) in r²SCAN+rVV10, 0.33 (29%) in optB88-vdW and 0.29 (25%) in RPBE. In rev-vdW-DF2, all of them were too strong. RPBE's error is mostly that of NH₃ and two alkanes, which it binds too weakly or not at all. In rev-vdW-DF2, 7 differences between them of over 0.2 eV (0.61 on average) were 25% off, and 100% had the right sign. So rev-vdW-DF2 missed our pass mark (0.2 eV and 25%, with differences under 50% off and 85% right in sign). Trends between faces are barely tested. No measured case had a halogen, a precursor or a large ligand, or was on Mo or a compound.", "A random 75 early fragments were searched again, about three times as hard and from another seed. In rev-vdW-DF2 that found a state over 0.1 eV lower (3% of a mean formation energy) in 6 of them, by at most 0.8 eV. The larger ones among them had had about 50 to 65 starts on PET-MAD, where later ones have 112."], "first_starts_that_became_something_else_on_PET-MAD": {"CH2CO* + H*": 4}, "formation_energy_eV": {"reaction": "2 CH4(g) + H2O(g) → CH3CO* + 3.5 H2(g)", "rev-vdW-DF2": 1.01, "r²SCAN+rVV10": 1.07, "optB88-vdW": 1.0, "RPBE": 2.11, "range": "1.11 eV, 86% of their mean size (0.07 eV without RPBE)", "signs": "agree"}, "in_rev-vdW-DF2": {"bonded": "C to 2 Ir; O to 2 Ir", "bonds_to_the_slab_Å": {"C5–Ir(s)": [2.1, 2.1], "O6–Ir(s)": [2.13, 2.13]}, "own_bonds_Å": {"C1–H2": 1.1, "C1–H3": 1.1, "C1–H4": 1.1, "C1–C5": 1.5, "C5–O6": 1.41}, "bader_charge_e": -0.52, "bader_charges_e": {"C1": 0.04, "H2": 0.03, "H3": 0.04, "H4": 0.04, "C5": 0.25, "O6": -0.92}, "work_function_eV": {"clean": 5.81, "with_it": 5.43}, "d_band_centre_of_the_bonded_atoms_when_clean_eV": -2.02, "largest_move_of_a_slab_atom_Å": 0.09, "wavenumbers_cm-1": "137 169 199 300 306 367 467 562 808 956 1035 1077 1335 1407 1408 2924 2983 3043", "poses_and_their_eV_above_it_on_the_structures_mesh": [["C to 2 Ir; O to 2 Ir", 0.0], ["C to 1 Ir; O to 1 Ir", 0.03]], "structure_Å": "C1 0.00 0.00 2.90; H2 0.01 -1.10 2.88; H3 -0.90 0.35 3.43; H4 0.89 0.36 3.44; C5 0.00 0.55 1.50; O6 0.00 1.96 1.53; Ir(s) -1.34 -0.18 0.06; Ir(s) 1.34 -0.18 0.06; Ir(s) -1.43 2.55 0.05; Ir(s) 1.43 2.55 0.05"}, "run_times": ["a search for a fragment's poses with the learned potential PET-MAD (86 atoms): 621 s on 16 vCPUs (AMD EPYC).", "relaxations with a learned potential, and not DFT (86 atoms): 9 s on one shared H100.", "rev-vdW-DF2 relaxation of a slab, 3 runs (80 to 86 atoms): 58 to 218 s each on 16 vCPUs (AMD EPYC, Intel Xeon).", "rev-vdW-DF2 single point on a slab, with a search for lower electronic states, 4 runs (80 to 86 atoms): 29 to 641 s each on 16 vCPUs (AMD EPYC, Intel Xeon).", "r²SCAN+rVV10 single point on a slab, with a search for lower electronic states, 2 runs (80 to 86 atoms): 193 to 501 s each on 16 vCPUs (AMD EPYC, Intel Xeon).", "optB88-vdW single point on a slab, with a search for lower electronic states, 2 runs (80 to 86 atoms): 49 to 110 s each on 16 vCPUs (AMD EPYC, Intel Xeon).", "RPBE single point on a slab, with a search for lower electronic states, 2 runs (80 to 86 atoms): 56 to 71 s each on 16 vCPUs (AMD EPYC).", "rev-vdW-DF2 force constants of an adsorbate by finite differences in the DFT code (86 atoms): 781 s on 16 vCPUs (AMD EPYC)."]}